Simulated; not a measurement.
{"property": "how strain changes a hop's barrier", "host": "bixbyite Y2O3", "formula": "Y2O3", "defect": "C on a site of O paired with a vacancy of O", "symbol": "C_O–v_O", "method": "Plane-wave PAW DFT, in a supercell of 160 sites with one k-point away from Γ, Gaussian smearing of 0.01 eV and no symmetry, at 0 K and without vibrations, dispersion or spin–orbit coupling. The starts are the lowest form and the highest saddle of the lowest path for long-range travel that a search with elastic bands had found in r²SCAN, without strain and with an older build. That path keeps the vacancy within 4.7 Å of the guest. r²SCAN relaxed the atoms to 0.005 eV/Å without strain, and to 0.01 at each strain of the series. The saddle, to twice those forces, came from a minimum-mode search that tested its curvature and order once but not its ends, and was mostly followed by relaxations across that mode and our own Newton steps along it. HSE06 and PBEsol each moved the atoms again, without strain. Each method has its own lattice and elastic constants, and its cutoff's middle is 570 eV in r²SCAN, 510 eV in HSE06 and 510 eV in PBEsol. Each relaxed cell was searched for lower electronic states. A strained one starts from the unstrained structure and magnetic order, so another form may come lower under strain. Dipoles come from the stress less the perfect supercell's, averaged over the defect's own symmetry. Charged formation energies have Kumagai and Oba's correction, with r²SCAN's static permittivity and its slope in the strain. Their dipoles take the band edge's own slope, in place of the program's estimated offset. A barrier is a plain difference of energies.", "known_error": "This kind missed its check against measurements. The main methods missed five measured migration volumes, all small, by 93% of their mean size on average. Only one was in a host with a gap, germanium, where r²SCAN has the right sign but over twice the size. No saddle's anisotropy was checked. A migration volume can depend on the supercell's size, mostly in oxides and Ge. In r²SCAN a larger supercell changed 13 of 77 migration volumes by over 10% and 0.5 Å³, with a median of 19% among those. Ten of them were among the 32 in oxides, and two among the five in Ge.", "definitions": "Strain and stress are positive in tension. The conventional cell's a lies along x and its b in the plane of x and y, and tensors are listed as xx, yy, zz, yz, xz and xy. The elastic dipole is minus the formation energy's slope in the strain, with the atoms' chemical potentials fixed. The relaxation volume is that energy's slope in the pressure, where 1 Å³ is 6.24 meV/GPa. It's the crystal's change of volume at a fixed number of sites. An atom's listed neighbours are only its nearest, and may leave out bonds that are over about a tenth longer. So these volumes and the series leave out the new site that a vacancy's atom may take elsewhere, which its formation volume and enthalpy would include. A charged defect's values depend on where its electrons go, and have the Fermi level tied to the valence band's top unless they name the conduction band. Where a strain splits either edge, dipoles and slopes take its mean. The barrier is the saddle's energy over the lowest form's, which needn't lie beside it, and leaves out the defect's formation. The migration dipole is the saddle's less the mean over the lowest form's orientations, and a positive migration volume means that pressure raises the barrier. Under biaxial strain the crystal is a film on the named plane with a free face, and under uniaxial stress a bar along the named direction with free sides, both by linear elasticity. Slopes are for the printed orientation under each equivalent plane or direction. The series takes at each sign the one that lowers the energy most, as if the defect could turn, and does so for the form and the saddle separately, so it gives the easiest copy of this hop, which needn't be enough for long-range travel. The barrier's slopes hold only while a strain splits the lowest form's orientations by less than kT.", "notes": ["Another saddle on the path lay within 0.15 eV of this one, and could become the highest under strain.", "Another form lay within 0.15 eV of the lowest, and could fall below it under strain.", "Another path's top lay within 0.15 eV of this saddle, and could come lower under strain.", "This charge needn't be the stable one at a given Fermi level.", "At some strains the program doubted the state or energy of the lowest form (replaced_spins).", "In r²SCAN the program doubted the state or energy of the saddle (replaced_spins).", "In r²SCAN the search for lower electronic states lowered the saddle by 0.16 eV, and the values are for that lower state."], "host_crystal": {"space_group": "Ia-3", "a_b_c_Å": {"r²SCAN": [10.609, 10.609, 10.609], "HSE06": [10.587, 10.587, 10.587], "PBEsol": [10.544, 10.544, 10.544]}, "volume_per_atom_Å3": {"r²SCAN": 14.93, "HSE06": 14.83, "PBEsol": 14.65}, "bulk_modulus_GPa": {"r²SCAN": 149, "HSE06": 149, "PBEsol": 149}, "elastic_constants_in_r²SCAN_GPa": {"C11": 223, "C12": 112, "C44": 75}, "band_gap_eV": {"r²SCAN": 4.67, "HSE06": 5.69, "PBEsol": 4.12}, "gap_under_pressure_meV_per_GPa": {"r²SCAN": 27.2, "HSE06": 28.9, "PBEsol": 25.6}}, "lowest_form": {"charge": -2, "net_spin_μB": 0, "structure_in_r²SCAN": {"point_group_within_0.1_Å": "1", "in_words": "One C has 4 Y at 2.23 to 2.36 Å, and lies 0.16 Å from a site of O, which in the perfect crystal has 4 neighbours at a mean 2.28 Å. A site of O, which in the perfect crystal has 4 neighbours at a mean 2.28 Å, is empty, with 4 Y at 2.29 to 2.39 Å from its middle.", "nearest_atoms_Å": ["C -1.37 0.28 -0.18", "Y -0.12 1.07 1.48", "Y -0.17 -1.31 -1.22", "Y -3.09 1.33 -1.19", "Y 2.57 -1.34 1.83", "Y 2.22 1.36 -1.22", "Y -2.68 -1.23 1.07"]}, "elastic_dipole_eV": {"r²SCAN": [10.0, 10.5, 11.6, -0.9, 3.2, -2.3], "HSE06": [10.1, 10.6, 11.8, -1.0, 3.2, -2.3], "PBEsol": [9.1, 9.6, 10.8, -0.8, 3.1, -2.3]}, "relaxation_volume_Å3": {"r²SCAN": 11.5, "HSE06": 11.7, "PBEsol": 10.6}, "relaxation_volume_with_the_Fermi_level_at_the_conduction_band_Å3": {"r²SCAN": 2.8, "HSE06": 2.4, "PBEsol": 2.4}}, "saddle": {"charge": -2, "net_spin_μB": 0, "structure_in_r²SCAN": {"point_group_within_0.1_Å": "1", "in_words": "One C has 4 Y at 2.22 to 2.31 Å, and lies on a site of O, which in the perfect crystal has 4 neighbours at a mean 2.28 Å. One O lies between the sites, with 2 Y at 2.08 to 2.13 Å and 1 Y at 2.39 Å. A site of O, which in the perfect crystal has 4 neighbours at a mean 2.28 Å, is empty, with 4 Y at 2.28 to 2.52 Å from its middle. A site of O, which in the perfect crystal has 4 neighbours at a mean 2.28 Å, is empty, with 1 Y at 2.17 Å and 3 Y at 2.36 to 2.51 Å from its middle. The largest moments, in μB, are 0.21 on Y, -0.21 on Y, -0.19 on Y and 0.18 on Y.", "nearest_atoms_Å": ["O -0.92 -0.42 0.40", "C 2.08 1.21 -0.24", "Y -1.92 -0.27 -1.41", "Y 1.09 -0.39 1.10", "Y -1.73 -2.49 1.28", "Y 0.60 2.35 -1.43", "Y 3.52 2.01 1.31", "Y -1.86 2.65 1.30", "Y 3.47 -0.26 -1.32", "Y 1.29 -3.06 -1.39"]}, "Bader_charges_and_volumes_in_r²SCAN": "C -2.21 e and 24.2 Å³; O -1.54 e and 17.3 Å³", "elastic_dipole_eV": {"r²SCAN": [15.9, 11.3, 19.8, -2.3, 4.3, -3.5], "HSE06": [16.1, 11.6, 19.9, -2.1, 4.1, -3.7], "PBEsol": [15.9, 11.3, 19.0, -1.8, 4.0, -3.1]}, "relaxation_volume_Å3": {"r²SCAN": 16.9, "HSE06": 17.0, "PBEsol": 16.6}, "relaxation_volume_with_the_Fermi_level_at_the_conduction_band_Å3": {"r²SCAN": 8.2, "HSE06": 7.8, "PBEsol": 8.4}}, "hop": {"largest_moves_between_its_ends": "O by (-0.5, 2.8, 0.5) Å", "barrier_eV": {"r²SCAN": 2.27, "HSE06": 2.36, "PBEsol": 2.13}, "migration_dipole_eV": {"r²SCAN": [5.2, 0.7, 9.1, -2.3, 4.3, -3.5], "HSE06": [5.3, 0.8, 9.1, -2.1, 4.1, -3.7], "PBEsol": [6.1, 1.5, 9.2, -1.8, 4.0, -3.1]}, "migration_volume_Å3": {"r²SCAN": 5.4, "HSE06": 5.4, "PBEsol": 6.0}, "slopes_of_the_barrier": {"meV_per_%_of_biaxial_strain": {"(0 0 1)": {"r²SCAN": 33, "HSE06": 28, "PBEsol": 17}, "(0 1 0)": {"r²SCAN": -137, "HSE06": -136, "PBEsol": -137}, "(1 0 0)": {"r²SCAN": -46, "HSE06": -47, "PBEsol": -44}}, "meV_per_%_of_strain_under_uniaxial_stress": {"[1 1 0]": {"r²SCAN": 56, "HSE06": 56, "PBEsol": 44}, "[1 -1 0]": {"r²SCAN": -29, "HSE06": -33, "PBEsol": -30}, "[1 0 -1]": {"r²SCAN": -4, "HSE06": -5, "PBEsol": -7}, "[1 0 1]": {"r²SCAN": -106, "HSE06": -103, "PBEsol": -103}, "[0 1 -1]": {"r²SCAN": -46, "HSE06": -44, "PBEsol": -39}, "[0 1 1]": {"r²SCAN": 9, "HSE06": 7, "PBEsol": 3}}}, "classical_rates_with_an_assumed_prefactor_of_1e13_per_s": {"at_400_°C": {"log10_of_hops_per_s": {"r²SCAN": -4.0, "HSE06": -4.7, "PBEsol": -2.9}, "factor_at_1_GPa_of_pressure": {"r²SCAN": 0.56, "HSE06": 0.56, "PBEsol": 0.52}, "range_of_the_methods_in_decades": 1.8}}}, "agreement_of_the_methods": "Each of the defect's volumes and slopes has 3 methods. Of the 13 that aren't close to zero, they agree on every sign, and their range is a median 11% of the largest size.", "series_in_r²SCAN": {"hydrostatic_pressure": {"volume_change_%": [-1.5, 0.0, 1.5], "pressure_GPa": [2.31, 0.0, -2.16], "lowest_form": {"mean_distance_from_C_to_its_4_nearest_Y_Å": [2.267, 2.272, 2.279], "mean_distance_from_an_empty_site_of_O_to_its_neighbours_Å": [2.313, 2.331, 2.349]}, "saddle": {"mean_distance_from_C_to_its_4_nearest_Y_Å": [2.262, 2.271, 2.279], "mean_distance_from_an_empty_site_of_O_to_its_neighbours_less_any_that_has_left_its_site_Å": [2.369, 2.383, 2.397]}, "barrier_eV": [2.35, 2.268, 2.193]}, "biaxial_strain_on_(0 0 1)_unless_another_is_named": {"strain_%": [-2.0, -1.0, 0.0, 1.0, 2.0], "stress_GPa": [-4.7, -2.29, 0.0, 2.16, 4.2], "volume_change_per_unit_strain": 0.99, "lowest_form": {"plane": ["(0 0 1)", "(0 0 1)", null, "(1 0 0)", "(1 0 0)"], "mean_distance_from_C_to_its_4_nearest_Y_Å": [2.266, 2.269, 2.272, 2.277, 2.281], "mean_distance_from_an_empty_site_of_O_to_its_neighbours_Å": [2.315, 2.323, 2.331, 2.345, 2.36]}, "saddle": {"plane": ["(0 0 1)", "(0 0 1)", null, "(0 1 0)", "(0 1 0)"], "mean_distance_from_C_to_its_4_nearest_Y_Å": [2.26, 2.265, 2.271, 2.277, 2.285], "mean_distance_from_an_empty_site_of_O_to_its_neighbours_less_any_that_has_left_its_site_Å": [2.361, 2.372, 2.383, 2.394, 2.405]}, "barrier_eV": [2.238, 2.258, 2.268, 2.148, 2.016]}, "uniaxial_stress_along_[1 1 0]_unless_another_is_named": {"strain_%": [-1.0, 0.0, 1.0], "stress_GPa": [-1.81, 0.0, 1.76], "volume_change_per_unit_strain": 0.4, "lowest_form": {"direction": ["[1 0 -1]", null, "[1 0 1]"], "mean_distance_from_C_to_its_4_nearest_Y_Å": [2.273, 2.272, 2.279], "mean_distance_from_an_empty_site_of_O_to_its_neighbours_Å": [2.329, 2.331, 2.341]}, "saddle": {"direction": ["[1 1 0]", null, "[1 0 1]"], "mean_distance_from_C_to_its_4_nearest_Y_Å": [2.271, 2.271, 2.277], "mean_distance_from_an_empty_site_of_O_to_its_neighbours_less_any_that_has_left_its_site_Å": [2.382, 2.383, 2.384]}, "barrier_eV": [2.248, 2.268, 2.203]}}, "run_times": ["r²SCAN relaxation and search for lower states of the perfect supercell, in the DFT code (160 atoms): 117 s on 16 vCPUs (AMD EPYC).", "r²SCAN relaxation and search for lower states, in the DFT code (159 atoms): 1,695 s on 16 vCPUs (AMD EPYC 9755).", "r²SCAN relaxations and searches for lower states under strain of the perfect supercell, in the DFT code, 7 runs (160 atoms): 205 to 550 s each on 16 vCPUs (AMD EPYC).", "r²SCAN relaxations and searches for lower states under strain, in the DFT code (159 atoms): 11,685 s on 16 vCPUs (Intel Xeon 6975P-C).", "r²SCAN saddle search and search for lower states, in the DFT code (159 atoms): 4,751 s on 16 vCPUs (AMD EPYC 9755).", "r²SCAN saddle searches and searches for lower states under strain, in the DFT code (159 atoms): 11,001 s on 16 vCPUs (AMD EPYC 9755).", "HSE06 relaxation and search for lower states of the perfect supercell, in the DFT code (160 atoms): 39 s on one H200.", "HSE06 relaxation and search for lower states, in the DFT code (159 atoms): 53 s on one H100.", "HSE06 saddle search and search for lower states, in the DFT code (159 atoms): 92 s on one H100.", "PBEsol relaxation and search for lower states of the perfect supercell, in the DFT code (160 atoms): 136 s on 8 vCPUs (AMD EPYC).", "PBEsol relaxation and search for lower states, in the DFT code (159 atoms): 448 s on 8 vCPUs (AMD EPYC 9755).", "PBEsol saddle search and search for lower states, in the DFT code (159 atoms): 2,992 s on 8 vCPUs (AMD EPYC 9755)."]}